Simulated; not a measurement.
{"formula": "RbIO4", "space_group": "I4_1/a", "property": "point defect", "of": {"defect": "Ca on Rb's site"}, "method": {"name": "HSE06 supercell at one k-point, with the atoms held where r²SCAN left them after a search in PBEsol, and corrected for its size", "program": "VASP 6.6.1, with our DFT code for the band gap and the permittivities, and pydefect 0.10.1 for the correction"}, "notes": ["Charges from +1 to −1 were calculated, in a supercell of 60 atoms whose images lie 11.4 Å apart. There, at one mean-value k-point, away from Γ, VASP relaxed ten defect structures with PBEsol, and then, with r²SCAN, the best at each charge that the defect held. A relaxation stops, often at its first step in the second functional, once it is predicted to gain under 4 meV more in the first or 8 meV in the second, and that gain is counted. One that runs out of steps may have up to 50 meV left. The size correction (after Kumagai and Oba) uses a static permittivity of 4.9 to 5.6 by axis.", "Only the nearest neighbours are listed, so longer bonds may be left out.", "The remaining notes are on the crystal's structure and ground state.", "The gap in r²SCAN is typically 20 to 30% too narrow, by our tests."], "caution": "Some of these results are doubtful; see the notes after them.", "structure": {"origin_choice": 2, "cell": {"a": 5.954, "c": 12.894}, "sites": [["Rb", "4a", 0, 0.25, 0.125], ["I", "4b", 0, 0.25, 0.625], ["O", "16f", 0.1263, 0.0386, 0.7027]], "relaxed_in": "r²SCAN", "starting_structure": "a measured one from the Crystallography Open Database"}, "values": {"host_band_gap_eV": 4.57, "stable_charges": [1, 0], "further_charges_may_be_stable": true, "transition_levels": [{"charges": "+1/0", "above_valence_band_eV": null, "below_conduction_band_eV": null}]}, "ground_state": {"method": "r²SCAN", "program": "our DFT code", "energy_above_hull_meV_per_atom": 93, "magnetic_order": "none"}, "notes_on_the_results": {"notes": ["VASP then ran HSE06 on two of the defect's structures and on the perfect cell, with the atoms held. Those are the states that were stable in r²SCAN or might become so, and the hybrid hasn't tested any other charge. The valence-band top is the perfect cell's highest level, moved by r²SCAN's step from its k-point to the true top, and the gap of 4.6 eV is HSE06's by our DFT code. These values leave out spin–orbit coupling, which hardly changes the ground state's gap.", "As the Fermi level rises through the gap, the defect's charge goes from +1 to 0. (+1/0) isn't settled: at a charge of 0, the study in r²SCAN, with self-interaction taken out, traps its electron, and the hybrid binds it less than that study does, and by under 0.6 eV if at all, on a structure from that study. It isn't known whether the defect can turn negative.", "Counting from the valence-band top, the study from r²SCAN's energies, in the same gap, has (+1/0) at 3.03 eV. That study's energy at a charge of 0 isn't plain r²SCAN's, whose self-interaction tends to spread a carrier. The trapped electron's energy is taken from its orbital, as calculated in the same structure without that carrier. Not all of that study's levels are settled.", "At a charge of +1, it has 8 O at 2.56 to 2.60 Å, where Rb had 8 O at 2.91 to 2.98 Å.", "With self-interaction taken out, the study in r²SCAN traps an electron 1.54 eV from the conduction-band bottom, at a charge of 0. Methods can differ by half an eV or more on such a carrier, even on one structure.", "At a charge of −1 the extra electrons spread widely from each of the search's usual starting structures that settled in PBEsol, whose conduction band lies too low. So four distorted starting structures were relaxed again at a k-point where that band lies 0.33 eV higher. None gave a settled structure with those electrons localised in the gap. A DX centre isn't ruled out.", "These further numbers aren't settled. A state at a charge of 0 isn't counted, since a carrier is bound less than in r²SCAN with its self-interaction taken out. If it is counted, then by HSE06's own states, at +1 and 0, (+1/0) lies 0.52 eV below the conduction-band bottom.", "No starting structure put a second electron into the first one's distortion, so a state with two may lie lower than any here, which would deepen its level or add one.", "HSE06 often makes so wide a gap too narrow, by a few tenths of an eV or, in the widest, by over 2 eV, so levels may lie further from one edge or both than is given, and one just inside the true gap may be missed."], "on_the_method": {"known_error": "Twenty donors' levels were 0.13 eV from measured ones on average, but the eight deeper than 0.1 eV were 0.3 off and the worst 1.2."}}, "run_times": {"this_property": ["Our DFT code, r²SCAN single point (12 atoms, 36 k-points): 10 s on 4 vCPUs (Intel Xeon).", "Our DFT code, HSE06 single point with band energies (12 atoms, 32 k-points, bands at 1 k-point): 41 s on 16 vCPUs (Intel Xeon).", "Our DFT code, r²SCAN single point with band energies (12 atoms, 75 k-points, bands at 4 k-points): 18 s on 4 vCPUs (Intel Xeon).", "Our DFT code, r²SCAN DFPT Γ-point phonons, permittivity and Born charges with their ground state (12 atoms, 36 k-points, further k-points of its own for the field's response): 31 s on 16 vCPUs (Intel Xeon).", "pydefect, finite-size charge corrections, 16 runs: 2 s each on 4 vCPUs, summing to 32 s.", "Its runs, timed or not, include those on the perfect crystal, and the semilocal search for the defect's structures."]}}